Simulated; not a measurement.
{"formula": "Y3Pd3Al8", "space_group": "C2/m", "property": "relaxed structure and formation energy", "method": {"name": "r²SCAN", "program": "dft", "known_error": "On alloys and other crystals with few anions or none in our tests, it missed measured formation enthalpies by 0.05 eV per atom and volumes by 1.5% on average. Its competing phases and elements may have used any of our builds. Put on one zero, their energies agreed within 0.13 meV per atom in nine of ten, but about one magnetic run in fifty ended in another state."}, "notes": ["A learned potential took the relaxation's first steps, and DFT finished it. No distortion of lower symmetry was looked for, except any that an order of spins or orbitals brings, so the crystal may be unstable against one.", "The hull is built from a list of measured and predicted phases of these elements, in the same method. Most of those were relaxed by a learned potential and then loosely by DFT, which in a few left the potential's cell as it was.", "In our tests the cohesive energies of 22 transition metals missed by 0.4 eV per atom on average, and a compound carries its elements' errors in proportion.", "The states at the Fermi level are averaged over about 0.1 eV.", "A label such as Y1 counts that element's sites, in the structure's order.", "The formation energy is relative to hcp Y (ferromagnetic in r²SCAN, unlike the real metal; the moments lower that metal by about 40 meV per Y atom), fcc Pd (ferromagnetic in r²SCAN, unlike the real metal; the moments lower that metal by about 10 meV per Pd atom) and fcc Al.", "Our list of phases has no other structure of this formula, so none was compared."], "values": {"formation_energy_eV_per_atom": -0.735, "energy_above_hull_meV_per_atom": 48, "cohesive_energy_eV_per_atom": 4.55, "band_gap_eV": 0.0, "states_at_fermi_level_per_eV_per_atom": 0.32, "unenhanced_sommerfeld_coefficient_mJ_per_K2_per_mol_of_atoms": 0.76, "density_g_per_cm3": 5.17, "volume_Å3_per_atom": 18.38, "magnetic_order": "none", "dimensions_of_bonding": 3, "is_polar": false, "nearest_neighbours_Å": {"Pd–Al": 2.53, "Y–Al": 3.0}, "neighbours": {"Y1": "8 Al (4 at 3.17, 2 at 3.19 and 2 at 3.22 Å), 4 Pd at 3.18 Å and 2 Y at 3.66 Å", "Y2": "11 Al at 3.00 to 3.44 Å, 5 Pd (2 at 3.14, 1 at 3.44 and 2 at 3.48 Å) and 1 Y at 3.66 Å", "Pd1": "8 Al (2 at 2.58, 4 at 2.69 and 2 at 2.77 Å) and 4 Y at 3.48 Å", "Pd2": "5 Al (1 at 2.53, 3 at 2.54 and 1 at 2.65 Å) and 5 Y (2 at 3.14, 2 at 3.18 and 1 at 3.44 Å)", "Al1": "1 Pd at 2.58 Å, 5 Al (2 at 2.65, 1 at 2.81 and 2 at 2.84 Å) and 4 Y (2 at 3.06, 1 at 3.19 and 1 at 3.24 Å)", "Al2": "4 Pd (2 at 2.54, 1 at 2.65 and 1 at 2.77 Å), 2 Al at 2.90 Å and 4 Y (2 at 3.11, 1 at 3.21 and 1 at 3.22 Å)", "Al3": "1 Pd at 2.54 Å, 4 Al (2 at 2.65, 1 at 2.71 and 1 at 2.81 Å) and 5 Y (2 at 3.00, 2 at 3.17 and 1 at 3.44 Å)", "Al4": "3 Pd (1 at 2.53 and 2 at 2.69 Å), 6 Al at 2.71 to 3.13 Å and 2 Y at 3.09 and 3.15 Å"}, "shortest_distances_of_other_pairs_Å": {"Pd–Pd": 3.89}, "lowest_mixture_of_other_formulas": [{"formula": "Y3Pd2Al7", "space_group": "R-3m", "share_of_atoms": 0.652, "formation_energy_eV_per_atom": -0.747, "structure_is_from": "Alexandria"}, {"formula": "YPd2Al3", "space_group": "P6/mmm", "share_of_atoms": 0.233, "formation_energy_eV_per_atom": -0.902, "structure_is_by_analogy": true}, {"formula": "Y4Pd9Al24", "space_group": "P-1", "share_of_atoms": 0.115, "formation_energy_eV_per_atom": -0.752, "structure_is_by_analogy": true}], "energy_above_that_mixture_meV_per_atom": 48}, "structure": {"cell": {"a": 15.664, "b": 4.379, "c": 9.239, "beta": 125.71}, "sites": [["Y", "2a", 0, 0, 0], ["Y", "4i", 0.2874, 0, 0.2943], ["Pd", "2c", 0, 0, 0.5], ["Pd", "4i", 0.3512, 0, 0.9954], ["Al", "4i", 0.1347, 0, 0.4244], ["Al", "4i", 0.1495, 0, 0.8665], ["Al", "4i", 0.3476, 0, 0.7173], ["Al", "4i", 0.4953, 0, 0.3262]], "relaxed_in": "r²SCAN", "before_relaxation": {"source": "a calculated one from the Alexandria database", "space_group": "C2/m", "cell": {"a": 15.705, "b": 4.412, "c": 9.264, "beta": 125.61}, "sites": [["Y", "2a", 0, 0, 0], ["Y", "4i", 0.2872, 0, 0.2945], ["Pd", "2c", 0, 0, 0.5], ["Pd", "4i", 0.3511, 0, 0.9959], ["Al", "4i", 0.1354, 0, 0.4249], ["Al", "4i", 0.149, 0, 0.8653], ["Al", "4i", 0.3482, 0, 0.7183], ["Al", "4i", 0.4956, 0, 0.3274]]}}, "notes_on_the_results": {"notes": ["The relaxed crystal is itself among the listed phases, one from Alexandria.", "No lower state came from starting with parallel or opposed spins."]}, "run_times": {"relaxation_and_ground_state": ["The learned potential PET-MAD, first guess at the structure, which DFT may not use (14 atoms): 11 s on 4 vCPUs (AMD EPYC).", "r²SCAN single point, 4 runs (14 atoms): from 14 s (135 k-points, light settings) to 18 s (40 k-points, spin-polarised) on 4 vCPUs (AMD EPYC), summing to 63 s.", "r²SCAN single point, 9 runs: from 8 s (14 atoms, 135 k-points, spin-polarised, light settings) to 27 s (28 atoms, 72 k-points, spin-polarised, light settings) on 16 vCPUs (AMD EPYC), summing to 2.2 min.", "r²SCAN relaxation (14 atoms, 144 k-points, 5 steps): 12 s on 16 vCPUs (AMD EPYC).", "r²SCAN single point with band energies (14 atoms, 189 k-points, bands at 270 k-points): 18 s on 16 vCPUs (AMD EPYC).", "Together these used 48 vCPU-minutes."]}}